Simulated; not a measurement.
{"formula": "MgGeB2O6", "space_group": "C2/c", "property": "orbital make-up of the electronic states", "method": {"name": "r²SCAN, with Löwdin's projections of the states", "program": "our DFT code", "known_error": "In our tests on 61 crystals, our DFT code and VASP agreed within 0.05 eV on a centre and 1 point on a share nine times in ten, but another choice of orbitals often changes a share by 10 to 60% of itself, and typically moves a centre by 0.1 eV, or by 0.3 for an early metal's d and 0.7 for a metal's p."}, "notes": ["Our DFT code projects the states on free atoms' orbitals, made orthogonal by Löwdin's method, and our own script averages over energy, so counts and shares are approximate.", "A shell's centre is the mean energy of the middle 80% of its filled states, over all its element's atoms, and its marks are the means around their 10% and 90% points. Its count includes its share of the bonds, so a formally empty shell has one too.", "What a shell has below the lowest energy that is counted, as in the 2s bands of N, O and F, is left out, so its count can be short.", "Energies are from the valence-band top, and states are counted down to −12 eV, or −17 for Ge 4s. A shell may have gaps between its marks, so its centre is a mean and needn't be a level. Weight in a distant band can pull a mark far out, and the centre too.", "The shares of the highest filled and the lowest empty state are means over any states that are degenerate with them. Those within 0.3 eV can differ, since a flatter band nearby can outweigh that state.", "The rest of the states lies in shells that aren't named, such as most elements' outer s, or in no orbital, as between the atoms. Most metals' empty p shells aren't projected on, so their neighbours' counts and shares take in part of that weight.", "The remaining notes are on the crystal's structure and ground state.", "The gap in r²SCAN is typically 20 to 30% too narrow, by our tests."], "caution": "The crystal's structure or ground state is in some doubt; see the notes after the results.", "values": {"filled_shells": {"Ge 4s": {"electrons_per_atom": 0.6, "centre_eV": -8.25, "lower_mark_eV": -9.6, "upper_mark_eV": -4.7}, "Ge 4p": {"electrons_per_atom": 1.0, "centre_eV": -5.24, "lower_mark_eV": -7.7, "upper_mark_eV": -2.6}, "B 2p": {"electrons_per_atom": 1.0, "centre_eV": -5.8, "lower_mark_eV": -8.1, "upper_mark_eV": -3.3}, "O 2p": {"electrons_per_atom": 5.0, "centre_eV": -3.53, "lower_mark_eV": -7.7, "upper_mark_eV": -1.0}}, "shares_within_0.3_eV_of_the_valence_band_top_percent": {"O 2p": 98, "the rest": 1}, "shares_within_0.3_eV_of_the_conduction_band_bottom_percent": {"Ge 4s": 41, "O 2p": 22, "B 2p": 5, "Ge 4p": 1, "the rest": 31}, "shares_of_the_highest_filled_state_percent": {"O 2p": 99, "the rest": 1}, "shares_of_the_lowest_empty_state_percent": {"Ge 4s": 40, "O 2p": 20, "B 2p": 4, "Ge 4p": 1, "the rest": 35}}, "structure": {"cell": {"a": 9.247, "b": 8.187, "c": 5, "beta": 113.12}, "sites": [["Mg", "4e", 0, 0.1002, 0.25], ["Ge", "4e", 0, 0.7203, 0.25], ["B", "8f", 0.2068, 0.4199, 0.1703], ["O", "8f", 0.1107, 0.2769, 0.136], ["O", "8f", 0.1243, 0.1026, 0.6854], ["O", "8f", 0.1588, 0.4535, 0.8357]], "relaxed_in": "r²SCAN", "starting_structure": "a calculated one from the Alexandria database"}, "ground_state": {"method": "r²SCAN", "program": "our DFT code", "energy_above_hull_meV_per_atom": 88, "magnetic_order": "none"}, "notes_on_the_results": {"notes": ["The remaining notes are on the crystal's structure and ground state.", "The crystal lies 88 meV per atom above another structure of this formula, one from Alexandria in space group R-3."]}, "run_times": {"this_property": ["Our DFT code, r²SCAN single point with density of states (20 atoms, 150 k-points, 1,200-point k-mesh for the density of states): 29 s on 16 vCPUs (AMD EPYC)."]}}